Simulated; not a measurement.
{"formula": "RbPaOS2", "space_group": "P2_1/m", "property": "refractive index and optical absorption", "method": {"name": "r²SCAN+rVV10 by independent particles, moved to HSE06's gap, without excitons, local fields, phonons or spin–orbit coupling", "program": "dft", "known_error": "In our tests on 54 crystals with direct gaps over 1.2 eV, it missed the refractive index measured below the gap by 3% on average, while Abbe numbers were about a quarter too high, and absorption near the edge was often only half the measured."}, "notes": ["If p, d or f levels of Pa form a band edge, spin–orbit coupling mixes them, which can brighten a weak or forbidden transition, though not one that parity forbids, and can shrink the spread between polarisations. r²SCAN+rVV10 misplaces the f levels of Pa, so the transitions from or to them are unreliable.", "The onsets share the error of HSE06's gap. In our three tests on gaps that end in an empty f level, HSE06 without spin–orbit coupling lay 0 to 1.1 eV above the measured optical gap.", "Coordinates of k are in the reciprocal axes of the conventional cell.", "The remaining notes are on the crystal's structure and ground state.", "Few compounds of Pa have been made, so a missing competing phase is likelier than usual.", "The gap in r²SCAN+rVV10 is typically 20 to 30% too narrow, by our tests.", "With spin–orbit coupling a gap in r²SCAN+rVV10 is usually too narrow, so it needn't be nearer the real one than the gap without."], "values": {"refractive_index_at_long_wavelengths": 2.09, "electronic_permittivity": 4.37, "refractive_index_at_589_nm": 2.19, "refractive_index_at_589_nm_by_polarisation": {"at 24° from a": 2.03, "at 40° from c": 2.18, "along b": 2.35}, "birefringence_at_long_wavelengths": 0.256, "birefringence_at_589_nm": 0.325, "abbe_number": 14, "onset_of_direct_absorption_at_1_per_μm_eV": 3.62, "onset_above_band_gap_eV": 0.15, "onset_of_direct_absorption_at_10_per_μm_eV": 3.7, "direct_absorption_at_589_nm_per_μm": 0, "efficiency_of_an_ideal_solar_cell_0.5_μm_thick_by_direct_absorption_percent": 0.9}, "structure": {"cell": {"a": 7.701, "b": 4.134, "c": 8.853, "beta": 105.75}, "sites": [["Rb", "2e", 0.1973, 0.25, 0.3101], ["Pa", "2e", 0.3085, 0.25, 0.8208], ["O", "2e", 0.0572, 0.25, 0.7656], ["S", "2e", 0.6592, 0.25, 0.3639], ["S", "2e", 0.6762, 0.25, 0.9615]], "relaxed_in": "r²SCAN+rVV10", "starting_structure": "a calculated one from the Alexandria database"}, "ground_state": {"method": "r²SCAN+rVV10", "program": "dft", "energy_above_hull_meV_per_atom": 56, "magnetic_order": "none"}, "notes_on_the_results": {"notes": ["Every transition is moved up by 0.96 eV, which makes the least direct gap 3.49 eV, as in HSE06. That is also its band gap, to within 0.02 eV.", "The transition across r²SCAN+rVV10's least direct gap, at the zone-boundary point k = (0.5, 0, 0), is forbidden or nearly so: its Kane energy 2|p|²/m is under 0.01 eV. The first transition at that point whose mean Kane energy is 1 eV or more lies 1.75 eV higher.", "Some polarisation reaches 1 per μm at 3.56 eV, and at 3.64 eV all of them do, a spread of 0.09 eV. The first polarisation lies along b and the last along c, 90° apart.", "Up to 10 eV, the mean ε₂, smoothed by 0.1 eV, has 5 peaks, of which the lowest in energy and the most prominent are 5.3 at 4.4 eV, 4.6 at 5.0 eV, 3.2 at 6.0 eV and 4.9 at 7.9 eV.", "Spin–orbit coupling, which is left out, narrows the band gap by 0.09 eV, but hardly changes the least direct one."]}, "run_times": {"this_property": ["HSE06 single point with band energies (10 atoms, 48 k-points, bands at 5 k-points): 61 s on 16 vCPUs (AMD EPYC).", "r²SCAN+rVV10 single point with independent-particle optics (10 atoms, 72 k-points, 36-point k-mesh for the optics, 113 bands, k·p interpolation between the k-points): 34 s on 4 vCPUs (AMD EPYC).", "r²SCAN+rVV10 single point with independent-particle optics (10 atoms, 72 k-points, 1 k-point for the optics, 46 empty bands): 18 s on 4 vCPUs (AMD EPYC).", "Together these used 20 vCPU-minutes."]}}